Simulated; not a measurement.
{"formula": "AuOF", "space_group": "R-3", "property": "point defect", "of": {"defect": "interstitial F"}, "method": {"name": "r²SCAN supercell at one k-point, searched from several starting structures in PBEsol, corrected for its size, and set against HSE06's band edges", "program": "VASP 6.6.1, with our DFT code for the band edges and the permittivity, and pydefect 0.10.1 for the correction"}, "notes": ["Charges from +1 to −1 were calculated, in a supercell of 72 atoms whose images lie 11.3 Å apart. There, at one mean-value k-point, away from Γ, VASP relaxed ten defect structures with PBEsol, and then, with r²SCAN, the best at each charge that the defect held. A relaxation stops, often at its first step in the second functional, once it is predicted to gain under 4 meV more in the first or 8 meV in the second, and that gain is counted. One that runs out of steps may have up to 50 meV left. The size correction (after Kumagai and Oba) uses a static permittivity of 4.9 to 5.1 by axis.", "The band edges are HSE06's, by our DFT code, 3.2 eV apart. Aligned by the mean electrostatic potential, HSE06's valence-band top lies 0.87 eV below r²SCAN's, and its conduction-band bottom 0.53 eV above r²SCAN's, whose gap is 1.83 eV with the supercell's settings. These values leave out spin–orbit coupling, which narrows the ground state's gap by 0.03 eV. Unless it is said below, a deep level stays put while those edges move, so its depth changes by that edge's shift.", "Each charge's spin was chosen at a k-point that splits degenerate levels, and in PBEsol unless another came close there, so a higher one may be the true one. Only its likeliest places were calculated, so a lower one may have been missed. Only the nearest neighbours are listed, so longer bonds may be left out.", "The remaining notes are on the crystal's structure and ground state.", "In our tests on compounds of Rh, Ir, Pd, Pt or Au with oxygen or a halogen, the gap in r²SCAN was typically 30 to 50% narrower than HSE06's, which may itself be too wide."], "caution": "Some of these results are doubtful; see the notes after them.", "values": {"stable_charges": null, "transition_levels": null, "formation_energy_with_fermi_level_at_valence_band_top_eV": null, "formation_energy_with_fermi_level_in_mid_gap_eV": null}, "structure": {"cell": {"a": 13.35, "c": 6.239}, "sites": [["Au", "18f", 0.0537, 0.4658, 0.1795], ["O", "18f", 0.0054, 0.5837, 0.1201], ["F", "18f", 0.0725, 0.2136, 0.7899]], "relaxed_in": "r²SCAN", "starting_structure": "a guess, made by putting other elements into another crystal's structure, and relaxing or resizing it with learned potentials"}, "ground_state": {"method": "r²SCAN", "program": "our DFT code", "energy_above_hull_meV_per_atom": 0, "magnetic_order": "none"}, "notes_on_the_results": {"notes": ["The defect's levels aren't settled, since at a charge of +1 and −1 a run didn't finish or didn't settle.", "The study goes on without counting those runs of the defect, so none of the numbers below is settled. As the Fermi level rises through the gap, the defect's charge goes from 0 to −1. (0/−1) lies 2.26 eV above the valence-band top and 0.97 eV below the conduction-band bottom.", "At a charge of −1, it has 6 F at 3.22 to 3.31 Å, 6 Au at 3.24 to 3.38 Å and 6 O at 3.88 to 4.01 Å. At a charge of 0, with one unpaired electron and 82% of the atoms' spin on one F, it has 6 F at 3.04 to 3.24 Å and 6 Au at 3.22 to 3.45 Å.", "Formation energy, not settled: 2.12 eV with the Fermi level in mid-gap (2.12 eV at the valence-band top and 1.15 eV at the conduction-band bottom), with a chemical potential, counted from the element at 0 K, of −1.56 eV for F, in equilibrium with elemental Au and solid Au₃F₈ from the Materials Project. By these energies the crystal can't form from F₂ and O₂ at 1000 K and 1 bar (−1.09 eV for F and −1.10 eV for O), so the growth that needs the least of those gases is taken, whether or not it is the best.", "At a charge of −1 the defect can capture a hole from the valence-band top, which frees 2.26 eV. Its luminescence isn't settled, since its levels aren't, so these numbers are only for information. The atoms then move, by 2.1 amu^½ Å in mass-weighted distance, and give 0.19 eV to phonons, so the emission peaks at 2.07 eV. Of that relaxation, 0.07 eV is the correction for the cell's size, mostly for the ions' polarisation beyond it. The motion and its forces are only those within the cell. By the forces that set off that motion, the phonons' mean energy is 19 meV, and so the Huang–Rhys factor is 10. That makes the band 0.14 eV wide at half its height in the cold, and 0.24 eV at 300 K. The two states' parabolas cross 5.6 eV up, which is the classical barrier to capture without light. Any error in HSE06's gap passes into these energies.", "At a charge of +1 and −1 at least one starting structure didn't settle, or rearranged the whole cell, and is left out."], "on_the_method": {"known_error": "This sort of defect wasn't checked systematically, but donors' levels deeper than 0.1 eV were 0.4 eV from measured ones on average, and anion vacancies' 0.6 eV; formation energies were 0.5 eV off for Schottky and Frenkel pairs, nearly all in halides, and a like calculation of neutral oxygen vacancies was 0.8 eV off."}}, "run_times": {"this_property": ["Our DFT code, r²SCAN single point (18 atoms, 32 k-points): 9 s on 4 vCPUs (AMD EPYC).", "Our DFT code, HSE06 single point with band energies (18 atoms, 32 k-points, bands at 2 k-points): 71 s on 16 vCPUs (AMD EPYC).", "Our DFT code, r²SCAN single point with band energies (18 atoms, 80 k-points, bands at 4 k-points): 12 s on 4 vCPUs (AMD EPYC).", "Our DFT code, r²SCAN DFPT Γ-point phonons, permittivity and Born charges with their ground state (18 atoms, 54 k-points, further k-points of its own for the field's response): 44 s on 16 vCPUs (AMD EPYC).", "pydefect, finite-size charge corrections, 9 runs: 2 to 3 s each on 4 vCPUs, summing to 22 s.", "Its runs, timed or not, include those on the perfect crystal, and any on an element, but not those behind its hull of competing phases."]}}